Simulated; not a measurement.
{"formula": "SrMgGe", "space_group": "P4/nmm", "property": "phonon spectrum", "method": {"name": "harmonic phonons by finite displacements in r²SCAN", "program": "The DFT code for the forces and phonopy 4.13 for the interpolation, with our own scripts for the force constants and sums", "known_error": "In our tests on crystals that r²SCAN makes metals without moments, the entropy at 298 K was typically 2% from the measured one and at worst 13% too low (13 crystals), the highest optical frequency at Γ, without any longitudinal shift, typically 4% and at worst 14% (14), and the zone's boundary wasn't tested."}, "notes": ["The force constants are from frozen waves at 8 distinct wavevectors, on a superlattice that is at least 12 Å across.", "The electrons are smeared by 0.15 eV, which weakens any anomaly that comes from the Fermi surface.", "The sums over the modes are given whether or not the crystal survives to each temperature, and leave out anharmonicity, thermal expansion and the electrons' part.", "The k-points can move a metal's low modes far: in our tests a denser mesh raised one by half in one metal, and made a large imaginary one real in another.", "An instability that the Fermi surface causes between the calculated wavevectors could be missed, as could a weak one to a uniform strain.", "The Debye temperature is that of a Debye spectrum with the same mean frequency, and can lie far from the usual one, which rests on the sound waves.", "The dispersion's lines are in the reciprocal axes of the conventional cell, and run from Γ up to the wave that doubles the primitive cell. A point with * is interpolated, which is least sure for the lowest branches, and can make a real mode imaginary."], "caution": "Some of these results are doubtful; see the notes after them.", "values": {"has_imaginary_modes": false, "highest_frequency_cm-1": 286, "optical_frequencies_at_gamma_cm-1": [95, 95, 108, 108, 121, 121, 121, 122, 150, 203, 203, 222, 259, 259, 278], "frequencies_at_zone_boundary_cm-1": {"Z": [51, 51, 69, 69, 84, 89, 115, 115, 120, 120, 132, 165, 203, 203, 222, 258, 258, 280], "M": [74, 74, 106, 106, 117, 117, 119, 119, 125, 125, 148, 148, 180, 180, 227, 227, 286, 286], "R": [79, 79, 89, 89, 90, 90, 108, 108, 138, 138, 153, 153, 228, 228, 232, 232, 259, 259], "A": [85, 85, 90, 90, 107, 107, 130, 130, 133, 133, 147, 147, 180, 180, 227, 227, 281, 281], "X": [88, 88, 90, 90, 106, 106, 110, 110, 125, 125, 149, 149, 227, 227, 232, 232, 255, 255]}, "dispersion_cm-1": {"(ζ, 0, 0)": {"ζ = 0": [0, 0, 0, 95, 95, 108, 108, 121, 121, 121, 122, 150, 203, 203, 222, 259, 259, 278], "ζ = 1/8*": [27, 28, 43, 94, 97, 105, 110, 121, 123, 125, 126, 149, 206, 208, 222, 256, 256, 274], "ζ = 1/4*": [53, 55, 80, 93, 97, 99, 113, 120, 125, 131, 138, 147, 214, 215, 230, 247, 250, 267], "ζ = 3/8*": [73, 82, 90, 93, 94, 109, 112, 115, 126, 127, 147, 148, 220, 223, 236, 241, 244, 261], "ζ = 1/2": [88, 88, 90, 90, 106, 106, 110, 110, 125, 125, 149, 149, 227, 227, 232, 232, 255, 255]}, "(ζ, ζ, 0)": {"ζ = 0": [0, 0, 0, 95, 95, 108, 108, 121, 121, 121, 122, 150, 203, 203, 222, 259, 259, 278], "ζ = 1/8*": [37, 39, 60, 93, 100, 104, 110, 123, 126, 127, 130, 148, 201, 221, 222, 249, 257, 272], "ζ = 1/4": [65, 72, 86, 97, 105, 108, 114, 120, 135, 136, 138, 148, 194, 223, 224, 240, 255, 274], "ζ = 3/8*": [73, 77, 98, 100, 115, 117, 121, 122, 125, 133, 145, 148, 185, 195, 225, 228, 279, 282], "ζ = 1/2": [74, 74, 106, 106, 117, 117, 119, 119, 125, 125, 148, 148, 180, 180, 227, 227, 286, 286]}, "(0, 0, ζ)": {"ζ = 0": [0, 0, 0, 95, 95, 108, 108, 121, 121, 121, 122, 150, 203, 203, 222, 259, 259, 278], "ζ = 1/8*": [16, 16, 24, 91, 91, 110, 110, 119, 121, 121, 124, 152, 203, 203, 222, 259, 259, 279], "ζ = 1/4*": [31, 31, 46, 84, 84, 113, 113, 113, 120, 120, 127, 157, 203, 203, 222, 258, 258, 279], "ζ = 3/8*": [44, 44, 68, 75, 75, 102, 115, 115, 120, 120, 131, 162, 203, 203, 222, 258, 258, 280], "ζ = 1/2": [51, 51, 69, 69, 84, 89, 115, 115, 120, 120, 132, 165, 203, 203, 222, 258, 258, 280]}}, "density_of_states": {"bin_width_cm-1": 20, "percent_of_modes": [0, 1, 2, 8, 14, 16, 16, 10, 0, 3, 5, 11, 6, 6, 1]}, "mean_frequency_cm-1": 151, "mean_frequency_by_element_cm-1": {"Sr": 101, "Mg": 224, "Ge": 129}, "debye_temperature_of_the_mean_frequency_K": 290, "widest_gap_cm-1": 15, "branch_groups": [{"branches": 12, "range_cm-1": [0, 165], "kinetic_energy_percent": {"Sr": 49, "Ge": 47}}, {"branches": 6, "range_cm-1": [180, 286], "kinetic_energy_percent": {"Mg": 91}}], "zero_point_energy_meV_per_atom": 28.1, "vibrational_free_energy_meV_per_atom": {"50 K": 28, "100 K": 23, "200 K": 2, "298 K": -30, "600 K": -171, "1000 K": -419}, "vibrational_entropy_J_per_K_mol_atoms": {"50 K": 3.9, "100 K": 12.8, "200 K": 26.7, "298 K": 35.9, "600 K": 52.8, "1000 K": 65.5}, "isochoric_heat_capacity_J_per_K_mol_atoms": {"50 K": 8.4, "100 K": 17.0, "200 K": 22.3, "298 K": 23.7, "600 K": 24.6, "1000 K": 24.8}, "isochoric_specific_heat_at_298_K_J_per_g_K": 0.385, "mean_on_site_force_constant_N_per_m": {"Sr": 58, "Mg": 75, "Ge": 77}, "rms_displacement_along_one_axis_at_298_K_Å": {"Sr": 0.105, "Mg": 0.099, "Ge": 0.093}, "rms_displacement_along_one_axis_at_0_K_Å": {"Sr": 0.046, "Mg": 0.059, "Ge": 0.044}, "rms_displacement_by_axis_at_298_K_Å": {"Sr": {"c": 0.103, "perpendicular to c": 0.106}, "Mg": {"c": 0.103, "perpendicular to c": 0.097}, "Ge": {"c": 0.097, "perpendicular to c": 0.091}}}, "structure": {"origin_choice": 2, "cell": {"a": 4.555, "c": 7.567}, "sites": [["Sr", "2c", 0.25, 0.25, 0.3406], ["Mg", "2a", 0.75, 0.25, 0], ["Ge", "2c", 0.25, 0.25, 0.7806]], "relaxed_in": "r²SCAN", "starting_structure": "a calculated one from the Open Quantum Materials Database"}, "ground_state": {"method": "r²SCAN", "program": "dft", "energy_above_hull_meV_per_atom": 0, "magnetic_order": "none"}, "notes_on_the_results": {"notes": ["The zone's boundary is listed only where a wave doubles the cell. The softest mode there has 53% of its kinetic energy on Ge, 30% on Sr and 17% on Mg, and moves the atoms mostly perpendicular to c.", "It's calculated as a metal, without LO–TO splitting, so if the real crystal has a gap, the top of each band of modes may be too low.", "The remaining notes are on the crystal's structure and ground state.", "The ground state's bands, in r²SCAN, touch or overlap only slightly, and that functional can close a real gap."]}, "run_times": {"this_property": ["r²SCAN single point (6 atoms, 576 k-points): 15 s on 4 vCPUs (AMD EPYC).", "r²SCAN single point, 25 runs: from 16 s (6 atoms, 576 k-points) to 2.3 min (24 atoms, 144 k-points) on 16 vCPUs (AMD EPYC), summing to 20 min.", "phonopy, phonon spectrum and thermal properties from given force constants (6 atoms): 2 s on 4 vCPUs (AMD EPYC).", "phonopy, phonon density of states from given force constants (6 atoms): 2 s on 4 vCPUs (AMD EPYC).", "phonopy, phonon dispersion from given force constants (6 atoms): 1 s on 4 vCPUs (AMD EPYC).", "Together these used 5.4 vCPU-hours."]}}